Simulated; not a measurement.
{"formula": "Ca3Au2Ga4", "space_group": "C2/m", "property": "surface energy and work function", "of": {"face": "(0 0 1)", "termination": "CaGa, with Au at 0.71 Å beneath it as cut"}, "method": {"name": "r²SCAN on a slab", "program": "dft", "known_error": "In our r²SCAN tests, work functions were 0.2 eV too low on average and up to 0.7 (37 faces of 16 crystals), and five elements' mean surface energies within 21% of measurement; compounds' are untested."}, "notes": ["The surface stress is rough: in our test on one face of a metal, it went from 0.8 to 1.9 N/m with the mesh and the thickness.", "The cut breaks 16.6 Ca–Ga (3.32 Å), 8.3 Ca–Au (3.08 Å) and 4.2 Ga–Ga (2.59 Å) bonds per nm², for the two new faces together.", "The slab is bare and stoichiometric. A learned potential (PET-OMat) chose its cut and starting positions, from which r²SCAN relaxed it, with its middle held. A reconstruction may have been missed, and no other thickness was tried.", "The values leave out spin–orbit coupling."], "values": {"surface_energy_J_per_m2": 0.89, "work_function_eV": 3.3, "tensile_surface_stress_averaged_over_directions_N_per_m": 1.0, "outer_atoms_move_out_from_slab_middle_A": {"Ca": 0.08, "Ga": -0.08}}, "structure": {"cell": {"a": 10.825, "b": 4.45, "c": 8.651, "beta": 111.84}, "sites": [["Ca", "2a", 0, 0, 0], ["Ca", "4i", 0.3191, 0, 0.3517], ["Au", "4i", 0.4021, 0, 0.7328], ["Ga", "4i", 0.0169, 0, 0.3593], ["Ga", "4i", 0.2549, 0, 0.9202]], "relaxed_in": "r²SCAN", "starting_structure": "a calculated one from the Alexandria database", "slab": {"atoms": 18, "thickness_A": 16.1, "surface_cell": {"a": 4.45, "b": 5.85, "gamma": 112.3}}}, "ground_state": {"method": "r²SCAN", "program": "dft", "energy_above_hull_meV_per_atom": 14, "magnetic_order": "none"}, "notes_on_the_results": {"notes": ["Another cut of this face gives 0.77 J/m², as the mean of its two sides."]}, "run_times": {"this_property": ["The learned potential PET-OMat, first guess at the structure, which DFT may not use (9 atoms): 8 s on 4 vCPUs (AMD EPYC).", "The learned potential PET-OMat, screening and relaxations of candidate slabs, 3 runs (at most 112 atoms): from 1.7 min (1 face) to 5.9 min (15 faces) on 16 vCPUs, summing to 9.4 min.", "r²SCAN relaxation in a fixed cell, 6 runs (cell with vacuum): from 47 s (18 atoms, 81 k-points, 4 steps) to 4.0 min (54 atoms, 27 k-points, 5 steps) on 16 vCPUs, summing to 14 min.", "r²SCAN single point, 10 runs: from 29 s (9 atoms, 1,183 k-points) to 3.3 min (54 atoms, 52 k-points, cell with vacuum) on 16 vCPUs, summing to 16 min.", "Together these used 10 vCPU-hours.", "These runs were for 6 cuts of its faces together."]}}